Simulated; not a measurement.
{"material": "amorphous Ge₄₂As₂₀S₃₈", "family": "selector and phase-change alloys", "design": {"base": "Ge", "second": "S", "second_percent": 38, "third": "As", "third_percent": 20, "fourth": null, "fourth_percent": 0}, "nominal_atomic_percent": {"As": 20.0, "Ge": 42.0, "S": 38.0}, "method": "One cell of this glass, which learned potentials quenched from the melt and DFT then relaxed. One cell's values scatter about the glass's. The melts were cooled under a load, which was chosen to bring six trial glasses near their measured densities. So fast a quench leaves more disorder than a real glass has, and the composition may really crystallise or unmix. VASP then calculated the cells in r²SCAN+rVV10 at one k-point, without spin. A cell counts as relaxed if no force is over 0.15 eV/Å. A learned potential proposes how the ions follow a strain or a field, and directions in which it slides are pinned. That can leave one cell's modulus a fifth too high. The moduli are Voigt's averages, an upper bound. Neighbours are counted within 0.4 Å of the sum of their covalent radii but not across four-membered rings, and their means are over the atoms. The mean bond length averages each kind of bond's median. The formation energy is from the elements' crystals and molecules, whose runs had their own cutoff and k-meshes, with no correction. The electrons' responses are plain r²SCAN's. The spectrum is of independent electrons on a finer mesh, with the empty bands raised by HSE06's shift. Tauc's line is fitted where α is 100,000 to 400,000 per cm. The index is at 1550 nm, from that spectrum alone. The index leaves out the defects' absorption, below the Tauc gap or under 0.25 eV in r²SCAN. A nearly gapless cell's index can be a fifth from the others'.", "check_against_measurements": {"summary": "Against measurements on chalcogenide films and glasses, this method's mean error, and its root-mean-square error in a change, were: density 3% low and 4% (32 cases, and 1 with no value); Young's modulus 14% low and 20% (32 cases); index 7% high and 11% (18 cases); dielectric constant κ 4% high and 24% (8 cases, and 2 with no value); Tauc gap 22% low and 29% (27 cases). Over amorphous materials of all sorts, they were 1% high and 2% for 50 bond lengths, and 1% high and 13% for 53 coordination numbers. Between like materials the Tauc gap did no better than predicting no change. There were too few cases to judge dielectric constant κ. No formation energy or thermal conductivity was compared.", "properties": {"density": {"bar": "met", "least_change_taken_as_resolved": "10%"}, "Young's modulus": {"bar": "missed, with an error in a change of 20%, against a bar of 13% and 44% for predicting no change", "least_change_taken_as_resolved": "22%"}, "refractive index": {"bar": "missed, with an error in a change of 11%, against a bar of 3.5% and 22% for predicting no change", "least_change_taken_as_resolved": "13%"}, "mean bond length": {"bar": "missed, with an error in a change of 2.7% among films, against a bar of 2% and 22% for predicting no change", "least_change_taken_as_resolved": "4%"}, "mean coordination number": {"bar": "missed, with an error in a change of 13% (15% among films), against a bar of 10% and 69% for predicting no change", "least_change_taken_as_resolved": "17%"}}, "failed": {"Tauc gap, between like materials": "an error in a change of 29%, against a bar of 9% and 24% for predicting no change"}}, "atoms_in_the_cell": {"As": 20, "Ge": 42, "S": 38}, "density_g_per_cm3": 3.949, "youngs_modulus_gpa": 36.321, "mean_coordination": 3.0, "mean_bond_length_angstrom": 2.37, "formation_energy_ev_per_atom": -0.102, "static_dielectric_constant": 14.355, "refractive_index": 3.21, "tauc_gap_ev": 1.051, "bulk_modulus_gpa": 24.537, "shear_modulus_gpa": 14.49, "electronic_dielectric_constant": 9.307, "hse06_gap_between_levels_at_gamma_ev": 0.897, "failures": [], "structure_from_the_learned_potential": {"cubic_cell_side_angstrom": 13.434, "positions_angstrom": {"As": [[5.499, 1.937, 9.903], [12.555, 4.928, 0.404], [12.851, 4.346, 9.993], [4.059, 2.895, 1.524], [0.917, 3.454, 13.152], [4.693, 13.055, 9.361], [3.638, 0.873, 0.107], [7.757, 9.281, 3.523], [4.23, 3.831, 4.918], [8.292, 7.045, 12.726], [11.337, 3.893, 11.934], [5.916, 0.019, 0.09], [12.223, 12.867, 2.25], [3.87, 0.49, 7.152], [12.702, 12.899, 13.282], [10.577, 6.985, 9.546], [11.32, 5.09, 8.178], [10.665, 8.918, 2.038], [5.814, 3.867, 6.85], [9.81, 6.747, 1.212]], "Ge": [[9.258, 10.774, 1.193], [3.38, 4.102, 12.911], [5.397, 8.581, 9.582], [7.15, 1.66, 1.549], [6.802, 1.558, 4.155], [12.995, 6.798, 10.431], [2.76, 9.854, 2.761], [1.14, 12.27, 5.415], [2.305, 8.769, 11.271], [8.19, 4.087, 6.151], [6.992, 9.245, 5.892], [10.653, 11.511, 12.698], [9.615, 5.526, 11.289], [7.821, 0.1, 7.633], [3.526, 12.342, 5.246], [5.482, 12.344, 2.279], [2.414, 4.48, 6.432], [5.999, 9.922, 2.013], [12.729, 9.597, 6.976], [12.063, 12.053, 9.361], [0.094, 1.375, 3.15], [7.255, 1.438, 11.582], [13.238, 11.111, 3.748], [9.443, 12.631, 2.916], [6.668, 5.394, 0.164], [12.36, 9.026, 0.287], [4.271, 7.4, 7.205], [13.295, 6.997, 12.855], [9.247, 6.122, 5.026], [8.17, 7.029, 8.333], [10.58, 12.912, 5.454], [9.355, 3.649, 8.314], [1.644, 3.029, 1.994], [4.035, 6.268, 4.093], [5.998, 1.444, 6.518], [8.125, 6.925, 2.964], [9.644, 1.283, 8.8], [12.856, 4.549, 4.239], [3.646, 2.163, 11.439], [1.004, 2.367, 8.716], [0.609, 10.862, 0.062], [9.789, 1.079, 11.291]], "S": [[1.474, 10.823, 11.44], [8.842, 2.372, 4.819], [8.098, 4.298, 10.116], [9.71, 12.244, 10.821], [1.291, 5.046, 3.064], [9.292, 0.963, 1.432], [7.31, 10.129, 0.173], [9.135, 8.04, 6.318], [0.721, 11.5, 7.438], [4.927, 6.433, 9.096], [11.353, 9.577, 11.812], [0.525, 0.974, 5.317], [3.955, 0.165, 3.42], [11.455, 0.425, 7.83], [11.113, 10.199, 8.457], [8.734, 11.921, 6.407], [6.461, 5.459, 2.436], [2.038, 7.36, 12.997], [4.226, 8.61, 1.591], [4.516, 9.252, 11.47], [2.247, 11.609, 1.492], [0.221, 4.058, 6.26], [2.395, 6.799, 6.171], [1.304, 7.844, 9.448], [7.574, 8.94, 9.485], [11.811, 2.835, 3.3], [6.7, 12.15, 9.012], [2.736, 3.935, 8.55], [7.15, 12.696, 3.78], [4.048, 10.217, 4.608], [4.201, 9.502, 7.902], [4.795, 5.834, 12.514], [11.453, 10.622, 5.032], [1.821, 1.257, 10.55], [11.481, 6.314, 4.401], [0.743, 9.046, 3.308], [7.465, 3.239, 13.265], [5.835, 7.056, 5.641]]}}, "structure_relaxed_by_dft": {"cubic_cell_side_angstrom": 13.435, "positions_angstrom": {"As": [[5.528, 1.853, 9.97], [12.491, 4.907, 0.427], [12.796, 4.258, 10.056], [4.028, 2.905, 1.479], [0.867, 3.441, 13.104], [4.727, 12.954, 9.441], [3.467, 0.902, 0.076], [7.772, 9.276, 3.495], [4.265, 3.786, 4.904], [8.213, 7.108, 12.735], [11.214, 3.978, 11.936], [5.535, 13.097, 13.247], [12.219, 12.88, 2.215], [3.973, 0.398, 7.205], [12.705, 12.87, 13.229], [10.631, 7.058, 9.457], [11.353, 5.084, 8.213], [10.619, 8.972, 2.048], [5.804, 3.89, 6.883], [9.811, 6.806, 1.171]], "Ge": [[9.218, 10.859, 1.191], [3.331, 4.102, 12.847], [5.408, 8.57, 9.605], [7.055, 1.665, 1.551], [6.804, 1.729, 4.237], [13.037, 6.712, 10.455], [2.776, 9.825, 2.739], [1.123, 12.287, 5.402], [2.319, 8.706, 11.317], [8.216, 4.105, 6.221], [7.042, 9.265, 5.881], [10.637, 11.498, 12.678], [9.586, 5.692, 11.241], [7.869, 0.15, 7.737], [3.51, 12.347, 5.209], [5.508, 12.412, 2.209], [2.432, 4.463, 6.388], [6.007, 9.976, 2.007], [12.696, 9.648, 7.013], [12.029, 12.182, 9.521], [0.109, 1.39, 3.098], [7.139, 1.262, 11.809], [13.248, 11.115, 3.717], [9.425, 12.71, 2.932], [6.679, 5.321, 0.109], [12.32, 8.995, 0.287], [4.284, 7.405, 7.183], [13.277, 6.968, 12.88], [9.246, 6.131, 5.022], [8.204, 7.081, 8.35], [10.625, 13.0, 5.438], [9.33, 3.726, 8.387], [1.618, 3.059, 1.961], [4.082, 6.234, 4.057], [6.083, 1.449, 6.595], [8.122, 6.917, 2.944], [9.63, 1.386, 8.979], [12.839, 4.531, 4.247], [3.572, 2.147, 11.37], [1.597, 1.761, 8.207], [0.585, 10.82, 0.028], [9.734, 1.11, 11.475]], "S": [[1.405, 10.733, 11.385], [8.937, 2.303, 5.073], [8.036, 4.502, 10.086], [9.729, 12.278, 10.791], [1.248, 5.073, 3.039], [9.28, 1.084, 1.523], [7.283, 10.216, 0.128], [9.174, 8.079, 6.278], [0.729, 11.554, 7.439], [4.943, 6.421, 9.07], [11.258, 9.512, 11.818], [0.573, 1.017, 5.26], [3.946, 0.166, 3.371], [11.525, 0.648, 8.045], [11.111, 10.321, 8.501], [8.777, 12.007, 6.423], [6.501, 5.403, 2.408], [2.023, 7.411, 13.129], [4.28, 8.567, 1.622], [4.519, 9.251, 11.494], [2.256, 11.555, 1.426], [0.225, 4.044, 6.272], [2.404, 6.794, 6.148], [1.409, 7.672, 9.499], [7.579, 8.956, 9.579], [11.783, 2.836, 3.287], [6.748, 12.115, 9.08], [2.702, 3.829, 8.504], [7.139, 12.782, 3.764], [4.049, 10.223, 4.6], [4.231, 9.503, 7.908], [4.796, 5.823, 12.487], [11.469, 10.638, 5.003], [1.81, 1.169, 10.416], [11.498, 6.331, 4.42], [0.756, 9.029, 3.314], [7.585, 3.225, 13.188], [5.853, 7.078, 5.615]]}}, "run_times": ["melt and quench on a learned NEP in LAMMPS, and an anneal on PET-MAD-S 1.6, 6 runs (100 atoms): 1,179 to 1,339 s each on 4 vCPUs (AMD EPYC).", "r²SCAN+rVV10 relaxation in VASP, 6 runs (100 atoms): 351 to 1,205 s each on 16 vCPUs (AMD EPYC, Intel Xeon).", "r²SCAN response to a field in VASP, 4 runs (100 atoms): 1,543 to 3,035 s each on 16 vCPUs (AMD EPYC).", "r²SCAN+rVV10 force constants in VASP, 4 runs (100 atoms): 435 to 649 s each on 16 vCPUs (AMD EPYC).", "r²SCAN+rVV10 elastic constants in VASP, 6 runs (100 atoms): 647 to 1,105 s each on 16 vCPUs (AMD EPYC, Intel Xeon).", "HSE06 levels in VASP, 4 runs (100 atoms): 96 to 197 s each on 16 vCPUs (AMD EPYC, Intel Xeon).", "r²SCAN optical spectrum in VASP, 4 runs (100 atoms): 404 to 761 s each on 16 vCPUs (AMD EPYC)."]}